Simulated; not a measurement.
{"material": "amorphous Si₅₇Sr₂₂Zr₁₅Al₆ oxide", "nominal_atomic_percent": {"Al": 2.18, "O": 63.64, "Si": 20.73, "Sr": 8.0, "Zr": 5.45}, "how_its_cells_were_made": "The learned potential PET-MAD-S 1.6 cooled 6 melts of about 100 atoms (starting temperature 4000 to 4200 K) at 89 to 92 K/ps, with its pressure corrected to DFT's, to 45% of their starting temperature, and then to 300 K in a few ps. VASP, in r²SCAN+rVV10 without spin, then relaxed each glass's atoms and volume at 0 K. Springs kept the hot anions from pairing. So fast a quench leaves more disorder than a real glass has, and the composition may really crystallise or unmix.", "cell": "Number 5 of 6. One cell's values scatter about the glass's.", "atoms_in_the_cell": {"Al": 2, "O": 63, "Si": 20, "Sr": 8, "Zr": 6}, "structure": {"method": "A learned potential's quench, last relaxed in r²SCAN+rVV10 by our DFT code.", "cubic_cell_side_angstrom": 11.152, "positions_angstrom": {"Al": [[4.27, 2.24, 2.21], [1.24, 10.0, 3.29]], "O": [[4.88, 9.93, 4.46], [10.7, 1.0, 8.03], [8.3, 2.31, 7.33], [6.76, 3.74, 3.86], [10.49, 3.5, 1.02], [4.72, 3.44, 10.15], [7.07, 9.43, 5.96], [8.34, 6.02, 10.52], [2.8, 8.42, 10.72], [2.87, 7.53, 8.27], [3.1, 1.89, 0.91], [7.72, 0.9, 10.95], [1.52, 2.78, 4.0], [0.69, 1.31, 1.55], [10.71, 10.44, 3.12], [2.4, 4.93, 8.77], [7.22, 7.59, 1.26], [4.76, 8.07, 1.89], [2.28, 10.57, 4.64], [4.85, 5.39, 4.91], [1.02, 2.75, 10.1], [9.22, 1.36, 2.47], [10.79, 5.01, 10.06], [2.21, 10.45, 1.87], [2.27, 6.14, 6.23], [5.71, 5.7, 2.41], [8.74, 5.72, 1.97], [4.89, 9.05, 9.01], [9.65, 3.97, 3.52], [9.59, 10.34, 9.52], [1.61, 1.6, 6.49], [7.22, 9.6, 10.24], [9.9, 7.72, 0.63], [4.96, 7.78, 5.96], [4.12, 3.73, 3.18], [9.93, 7.1, 8.53], [7.99, 10.46, 3.3], [8.8, 4.67, 8.37], [6.0, 0.39, 8.79], [6.89, 5.97, 6.65], [9.94, 9.85, 6.8], [9.09, 6.27, 4.64], [7.16, 3.13, 9.63], [6.47, 7.92, 3.83], [2.57, 6.14, 3.39], [9.26, 10.33, 0.9], [4.07, 0.77, 6.01], [5.04, 10.91, 10.98], [9.64, 2.65, 9.81], [3.54, 3.39, 6.1], [4.52, 5.7, 7.49], [0.04, 5.99, 3.08], [5.77, 2.07, 1.33], [4.19, 0.9, 3.32], [10.49, 1.82, 4.96], [0.87, 10.09, 8.42], [4.51, 6.71, 10.3], [0.74, 4.06, 5.92], [1.74, 0.15, 10.59], [3.2, 1.81, 8.37], [1.52, 7.63, 1.57], [2.78, 5.05, 0.67], [1.09, 8.34, 4.0]], "Si": [[5.39, 6.23, 6.21], [2.91, 5.97, 7.7], [8.63, 6.87, 0.8], [3.81, 7.98, 9.56], [1.25, 7.04, 3.05], [0.68, 2.52, 5.46], [2.01, 0.64, 0.97], [9.56, 5.81, 9.35], [10.77, 3.48, 10.6], [8.44, 10.64, 10.67], [3.8, 0.01, 4.6], [8.49, 3.04, 8.72], [6.09, 7.29, 2.39], [5.9, 8.83, 5.1], [5.77, 10.23, 9.7], [5.45, 4.57, 3.6], [10.45, 10.54, 8.13], [3.23, 1.97, 6.75], [9.66, 5.58, 3.33], [9.29, 10.86, 2.47]], "Sr": [[8.45, 0.31, 5.67], [8.42, 4.14, 5.7], [0.42, 9.04, 10.92], [8.73, 7.73, 6.5], [1.59, 8.71, 6.4], [5.88, 10.51, 2.05], [6.23, 5.32, 9.25], [7.91, 3.25, 1.61]], "Zr": [[2.49, 4.59, 4.81], [5.84, 1.72, 10.39], [2.85, 3.81, 10.37], [10.86, 2.44, 2.79], [3.32, 6.95, 0.97], [1.36, 1.03, 8.85]]}}, "density": {"method": "The volume that VASP's r²SCAN+rVV10 gave after the learned potential's quench.", "known_error": "It was 4% from the measured density (root mean square) in 45 oxide glasses and dense films.", "g_per_cm3": 3.44}, "thermal_conductivity": {"method": "Calculated by the harmonic theory of Allen and Feldman, in r²SCAN+rVV10 without spin, by our plane-wave PAW DFT code. That relaxed the cell's atoms again at its volume, to 0.003 eV/Å, and found its force constants by perturbation theory, at 500 eV and Γ. They were interpolated to 4×4×4 wavevectors, with the long-ranged forces of the Born charges. A mode's diffusivity sums its couplings to the others by the heat flux, and we gave that sum's delta function a Gaussian's standard deviation of 1.3 meV, which is four spacings of the lower half of the modes. The modes have Bose–Einstein statistics, and the structure is frozen at every temperature. Anharmonicity, the long free paths of sound waves, any electrons' heat and a film's interfaces are left out.", "known_error": "It usually reads low, and it failed its check on films. For about 55 bulk oxide glasses at room temperature, it gave a median 0.8 of the measured value, and 0.65 to 1.1 for eight in ten. About a quarter of those were measured as diffusivities, which we multiplied by our own heat capacities. For 19 oxide and nitride films the median was 0.8 too, but that range was 0.5 to 1.6, and it predicted the changes between one laboratory's films no better than assuming none. In–Zn and In–Ga–Zn oxides read 0.45 to 0.75, and no oxide of Hf or Zr could be checked. Other temperatures are nearly unchecked, and the cold values can be much lower still, as Si₃N₄'s was at 100 K.", "at_300_k_w_per_m_k": 0.642, "along_x_y_and_z_at_300_k_w_per_m_k": [0.614, 0.691, 0.62], "by_temperature_w_per_m_k": {"100 K": 0.362, "150 K": 0.472, "200 K": 0.547, "250 K": 0.601, "300 K": 0.642, "400 K": 0.699, "500 K": 0.734, "600 K": 0.758}}, "dielectric_response": {"method": "Perturbation theory in r²SCAN+rVV10 by our DFT code, on a shifted 2×2×2 mesh, with the ions' part from the harmonic modes at Γ. One soft mode can dominate that part in a cell.", "known_error": "These weren't themselves checked against measurements. In 356 oxide cells both constants were a median 2% above those of a method in VASP, whose static constant erred by about 25% against measured oxides. That one was 1.6 to 1.8 times too high for five of nine films with much La or Zr, and only 0.4 to 0.6 of the four highest measured constants, those of Nb₂O₅, SrTa₂O₆, LaLuO₃ and a bismuth borate.", "electronic_dielectric_constant": 2.78, "static_dielectric_constant": 8.38, "mean_born_charges_e": {"Al": 2.76, "O": -1.83, "Si": 3.15, "Sr": 2.5, "Zr": 4.47}}, "run_times": ["r²SCAN+rVV10 relaxation, perturbation theory with a field and Allen–Feldman sums in our DFT code (99 atoms): 438 s on 16 vCPUs (AMD EPYC)."]}